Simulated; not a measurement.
{"formula": "SrC2", "space_group": "I4/mmm", "property": "relaxed structure and ground state", "method": {"name": "rev-vdW-DF2", "program": "VASP 6.6.1", "in_general": "The crystal is relaxed with density functional theory in VASP, a plane-wave PAW code, using rev-vdW-DF2, a nonlocal van der Waals functional, with spin. DFT starts from a learned potential's guess (PET-MAD or PET-OMat) where that lies near the starting structure, and from the starting structure too where the guess goes far. A few collinear magnetic orders are tried wherever a moment survives, and the relaxation keeps the starting symmetry unless such an order lowers it. All this is at 0 K, for perfectly ordered crystals, without zero-point energy, spin–orbit coupling or a Hubbard U. VASP gives the energies, forces and stresses, and our own optimiser moves the atoms and the cell, with the stress corrected for the finite cutoff."}, "values": {"volume_Å3_per_atom": 18.75, "density_g_per_cm3": 3.3, "formation_energy_eV_per_atom": -0.064, "band_gap_eV": 1.59, "least_direct_gap_eV": 2.4, "magnetic_order": "none"}, "structure": {"cell": {"a": 4.074, "c": 6.779}, "sites": [["Sr", "2a", 0, 0, 0], ["C", "4e", 0, 0, 0.4071]], "relaxed_in": "rev-vdW-DF2", "starting_structure": "a calculated one from the Materials Project", "before_relaxation": {"space_group": "I4/mmm", "cell": {"a": 4.098, "c": 6.813}, "sites": [["Sr", "2a", 0, 0, 0], ["C", "4e", 0, 0, 0.4079]]}}, "notes_on_the_results": {"notes": ["Relaxed SrC₂: space group I4/mmm, 3 atoms in the primitive cell, 18.75 Å³ per atom, 3.30 g/cm³", "Neighbours: Sr has 10 C (2 at 2.76 and 8 at 2.95 Å). C has 1 C at 1.26 Å and 5 Sr (1 at 2.76 and 4 at 2.95 Å).", "Formation energy: −0.064 eV per atom, from fcc Sr (space group Fm-3m) and graphite (space group P6_3/mmc).", "Magnetism: no moments survive from a start with parallel spins.", "Band gap (rev-vdW-DF2): 1.59 eV, indirect, from a point near k = (0, 0, 0.75) to the zone-boundary point k = (0.5, 0.5, 0). The least direct gap is 2.40 eV, at the zone-boundary point k = (0.5, 0.5, 0). Here k is in the reciprocal axes of the conventional cell."]}, "run_times": {"this_calculation": ["VASP, rev-vdW-DF2 single point, 2 runs (3 atoms): 16 s (400 k-points) and 19 s (75 k-points, spin-polarised, light settings) on 16 vCPUs (AMD EPYC).", "The learned potential PET-OMat, finite-difference Hessian to precondition DFT's relaxation (3 atoms): 10 s on 4 vCPUs (AMD EPYC).", "VASP, rev-vdW-DF2 relaxation (3 atoms, 75 k-points, 3 steps): 24 s on 16 vCPUs (AMD EPYC).", "VASP, rev-vdW-DF2 single point with band energies (3 atoms, 200 k-points, bands at 122 k-points): 18 s on 16 vCPUs (AMD EPYC).", "Together these used 21 vCPU-minutes."]}}